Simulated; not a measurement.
{"formula": "Hf6VBi2", "space_group": "P-62m", "property": "magnetic ground state among collinear orders", "method": {"name": "r²SCAN", "program": "dft", "known_error": "On metals of V to Ni other than oxides and halides in our tests, it told rightly whether a magnet has a net moment or is an antiferromagnet in 82 of 96, made strong magnets' net moments 14% too large on average, and gave moments to 13 of 22 that have no magnetic order. Its competing phases and elements may have used any of our builds. Put on one zero, their energies agreed within 0.13 meV per atom in nine of ten, but about one magnetic run in fifty ended in another state."}, "notes": ["The moments are spins alone, and a site's is that within a sphere whose radius is about 0.4 of its atom's shortest bond.", "A label such as Hf1 counts that element's sites, in the structure's order.", "The values with spin–orbit coupling rest on a further run, with no atom moved and the spins started along c. All the others leave it out.", "Plain r²SCAN's moments in the antiferromagnetic metals that we tested were about right where the measured ones are large, but 1 to 2 μB too high where those are about 2 μB or less. Plain r²SCAN also gives moments, small or large, to many metals that have no magnetic order."], "caution": "Some of these results are doubtful; see the notes after them.", "structure": {"cell": {"a": 7.819, "c": 3.749}, "sites": [["Hf", "3f", 0.3797, 0, 0], ["Hf", "3g", 0.7604, 0, 0.5], ["V", "1a", 0, 0, 0], ["Bi", "2d", "1/3", "2/3", 0.5]], "relaxed_in": "r²SCAN", "starting_structure": "a calculated one from the Open Quantum Materials Database"}, "values": {"magnetic_order": "antiferromagnetic", "kind_of_order_is_decided_in_this_method": false, "net_moment_μB_per_formula_unit": 0.0, "site_moments_μB": {"Hf1": [0.05, -0.05, 0.01, -0.01], "V": [0.72, -0.72]}, "with_spin_orbit": {"sizes_of_spin_moments_μB": {"V": 0.69}}, "without_it_on_the_same_k_points": {"sizes_of_spin_moments_μB": {"V": 0.72}}, "list_of_orders": [{"order": "parallel spins", "energy_meV_per_magnetic_atom": -17.0}, {"order": "the ground state's order (spins opposed in none of the V–V pairs at 3.74 Å and 2/3 at 7.82 Å)", "energy_meV_per_magnetic_atom": -10.7}, {"order": "spins opposed in all of the V–V pairs at 3.74 Å and 2/3 at 7.82 Å", "energy_meV_per_magnetic_atom": -3.9}, {"order": "spins opposed in all of the V–V pairs at 3.74 Å and none at 7.82 Å (0.3 μB on V)", "energy_meV_per_magnetic_atom": -0.3}, {"order": "no moments", "energy_meV_per_magnetic_atom": 0}]}, "ground_state": {"method": "r²SCAN", "program": "dft", "energy_above_hull_meV_per_atom": 55}, "notes_on_the_results": {"notes": ["By their coarse meshes of k-points, the list's energies can be several meV off.", "The magnetic order is undecided, since the lowest states are too close to rank with confidence. One of them has a net moment of 1.1 μB per formula unit, and the values are for another. Spins are parallel out to 7.50 Å, and opposed in 2/3 of the V–V pairs at 7.82 Å and in 2/3 at 8.67 Å. The spins form alternating (100) layers, 6.8 Å apart.", "This is the lowest state found from ten collinear starts. The list's distances and energies, per V, are from rougher runs with fewer k-points, on the structure relaxed from parallel spins. With the two compared states relaxed and with the full k-points, this state lies 3.0 meV per V below parallel spins.", "In its magnetic order, a distortion strains the crystal by up to 0.7% and shifts atoms by up to 0.07 Å, which is averaged out in the structure that is given."]}}